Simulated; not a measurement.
{"formula": "TbMoO4F", "space_group": "P2_1/c", "property": "surface energy and band edges", "of": {"face": "(0 0 1)", "termination": "O, with F (out of OF) at 0.33 Å, O (out of OF) at 0.80 Å and Mo at 1.36 Å beneath it as cut"}, "method": {"name": "r²SCAN on a slab, with HSE06 for the band edges that are marked so", "program": "our DFT code", "known_error": "In our tests on ten faces, ionisation energies were on average 0.4 eV off in HSE06 and 0.8 in r²SCAN, and up to 1.1 and 1.7 too low (MgO), and seven faces' affinities 0.3 and 0.4 eV off on average, and up to 0.9 and 1.2; the surface energy is untested."}, "notes": ["The band edges are the crystal's own, and leave out the face's states in the gap.", "The cut isn't flat, but goes round some atoms.", "The cut breaks 9.3 Tb–O (2.37 to 2.42 Å), 3.1 Mo–F (2.63 Å) and 3.1 Tb–F (2.29 Å) bonds per nm², for the two new faces together.", "The band edges leave out the 4f levels of Tb, which may really lie in the gap and set the ionisation energy or the affinity.", "The slab is bare and stoichiometric. A learned potential (PET-OMat) chose its cut and starting positions, from which r²SCAN relaxed it, with its middle held. A reconstruction may have been missed.", "The remaining notes are on the crystal's structure and ground state.", "Tb is calculated as trivalent, with its 4f electrons held in the core, so their moment and levels are left out. Its PAW file is pslibrary's, regenerated with an added f projector that was set by agreement with VASP.", "Tb's filled 4f level can really lie above the anions' bands, and narrow the gap greatly.", "The gap in r²SCAN is usually too narrow, unless a real 4f level lies inside it."], "caution": "Some of these results are doubtful; see the notes after them.", "structure": {"cell": {"a": 5.217, "b": 12.321, "c": 6.674, "beta": 113.07}, "sites": [["Tb", "4e", 0.1386, 0.0516, 0.3], ["Mo", "4e", 0.422, 0.1432, 0.8706], ["O", "4e", 0.1931, 0.0657, 0.9614], ["O", "4e", 0.264, 0.6535, 0.4079], ["O", "4e", 0.3079, 0.2242, 0.2935], ["O", "4e", 0.495, 0.0693, 0.6644], ["F", "4e", 0.0453, 0.5987, 0.9622]], "relaxed_in": "r²SCAN", "starting_structure": "a calculated one from the Materials Project", "slab": {"atoms": 84, "thickness_A": 18.4, "surface_cell": {"a": 5.22, "b": 12.32, "gamma": 90.0}}}, "values": {"surface_energy_J_per_m2": 0.66, "ionisation_energy_eV": 9.04, "electron_affinity_eV": 4.85, "ionisation_energy_hse06_eV": 9.85, "electron_affinity_hse06_eV": 4.57, "gap_at_face_eV": 4.02, "filled_surface_states_above_valence_top_eV": 0.17, "tensile_surface_stress_averaged_over_directions_N_per_m": 0.8, "outer_atoms_move_out_from_slab_middle_A": {"O": 0.09}}, "ground_state": {"method": "r²SCAN", "program": "our DFT code", "energy_above_hull_meV_per_atom": 0, "magnetic_order_without_4f_moments": "none"}, "notes_on_the_results": {"notes": ["Relaxing moves F atoms by up to 1.1 Å, so the values are of a face that has rearranged, and may no longer end as it was cut."]}, "run_times": {"this_property": ["The learned potential PET-OMat, first guess at the structure, which DFT may not use (28 atoms): 10 s on 4 vCPUs (AMD EPYC).", "The learned potential PET-OMat, screening and relaxations of candidate slabs, 4 runs: from 1.7 min (at most 128 atoms, 1 face) to 11 min (at most 128 atoms, 12 faces) on 16 vCPUs (Intel Xeon), summing to 23 min.", "Our DFT code, r²SCAN relaxation in a fixed cell, 6 runs (cell with vacuum): from 18 s (28 atoms, 12 k-points, 6 steps) to 3.4 min (168 atoms, 4 k-points, 7 steps) on 16 vCPUs, summing to 8.0 min.", "Our DFT code, r²SCAN single point, 7 runs (cell with vacuum): from 16 s (56 atoms, 3 k-points) to 3.7 min (168 atoms, 6 k-points) on 16 vCPUs, summing to 7.8 min.", "Our DFT code, r²SCAN single point, 5 runs (28 atoms): from 29 s (12 k-points, cell with vacuum) to 51 s (48 k-points) on 4 vCPUs (Intel Xeon), summing to 3.2 min.", "Our DFT code, r²SCAN single point with band energies, 3 runs (cell with vacuum): from 71 s (56 atoms, 12 k-points, bands at 29 k-points) to 4.0 min (168 atoms, 6 k-points, bands at 12 k-points) on 16 vCPUs (Intel Xeon), summing to 6.5 min.", "Our DFT code, r²SCAN single point with band energies, 2 runs (28 atoms, bands at 1 k-point): 16 s (12 k-points) and 37 s (24 k-points) on 4 vCPUs (Intel Xeon).", "Our DFT code, HSE06 single point with band energies (28 atoms, 12 k-points, bands at 3 k-points): 76 s on 16 vCPUs (AMD EPYC).", "Our DFT code, HSE06 single point (112 atoms, 2 k-points, cell with vacuum): 51 min on 32 vCPUs (Intel Xeon).", "Our DFT code, HSE06 single point, 2 runs (cell with vacuum): 7.1 min (28 atoms, 6 k-points) and 21 min (56 atoms, 3 k-points) on 16 vCPUs (Intel Xeon).", "Together these used 47 vCPU-hours.", "These runs were for 3 cuts of its faces together."]}}